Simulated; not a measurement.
{"formula": "ScHf2CuAu2Zn3", "space_group": "Amm2", "property": "Mössbauer parameters", "of": {"nucleus": "197Au"}, "method": {"name": "r²SCAN", "program": "dft", "known_error": "Those of linear gold(I) were 11 to 38% too small, and those of square-planar gold(III) up to 1.9 mm/s off, most of all where the measured one is near zero."}, "notes": ["Spin–orbit coupling is left out, which can move the gradients at and beside Hf and Au. In our tests it moved some heavy elements' by next to nothing, and Bi's in Bi₂Se₃ by over half.", "The line was fitted to shifts from −1.47 to +2.45 mm/s, so one outside that range may be further off."], "structure": {"cell": {"a": 3.46, "b": 12.428, "c": 7.185}, "sites": [["Sc", "2a", 0, 0, 0], ["Hf", "4d", 0, 0.197, 0.4092], ["Cu", "2a", 0, 0, 0.6015], ["Au", "4e", 0.5, 0.1673, 0.1067], ["Zn", "2b", 0.5, 0, 0.3527], ["Zn", "4e", 0.5, 0.126, 0.7322]], "relaxed_in": "r²SCAN", "starting_structure": "a calculated one from the Open Quantum Materials Database"}, "values": {"sites": {"Au": {"isomer_shift_mm_per_s": null, "quadrupole_splitting_mm_per_s": 2.99, "Vzz_1e21_V_per_m2": 28.1, "asymmetry": 0.19, "Vzz_axis": "along a"}}}, "ground_state": {"method": "r²SCAN", "program": "dft", "energy_above_hull_meV_per_atom": 20, "magnetic_order": "none"}, "notes_on_the_results": {"notes": ["The parameters are for atoms at rest. Velocities are for the γ ray of 77.3 keV. The splitting has the sign of eQVzz, for the ground level's tabulated quadrupole moment Q of +547 mb (Stone, IAEA, INDC(NDS)-0833, 2021).", "At Au the isomer shift comes out as +6.52 mm/s.", "By Löwdin's projections in the DFT code, Au's d orbitals hold 9.49 electrons, and dxy + dx²−y² − (dxz + dyz)/2 − dz² is 0.00, with z along the axis of Vzz. These counts move charge from anions to cations, so they compare only between sites with like neighbours, and to about 0.03 electron. A positive imbalance makes Vzz more positive, but uneven p orbitals, which aren't counted, often outweigh it.", "The isomer shift is against a source in Pt, from the density at the nucleus by a straight line that is fitted to the measured shifts of 12 sites. It misses those by nearly a fifth of their range, so the shift isn't given as a value."]}, "run_times": {"this_property": ["r²SCAN single point with electric field gradients (9 atoms, 2,688 k-points): 50 s on 16 vCPUs (Intel Xeon).", "r²SCAN single point with electric field gradients on a coarser k-mesh as a check (9 atoms, 1,248 k-points): 2.9 min on 4 vCPUs (Intel Xeon).", "r²SCAN single point (9 atoms, 576 k-points): 88 s on 4 vCPUs (AMD EPYC).", "Together these used 31 vCPU-minutes."]}}